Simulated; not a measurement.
{"formula": "Y2ZnBi4", "space_group": "P-4m2", "property": "orbital make-up of the electronic states", "method": {"name": "r²SCAN+rVV10, with Löwdin's projections of the states", "program": "our DFT code", "known_error": "In our tests on 61 crystals, our DFT code and VASP agreed within 0.05 eV on a centre and 1 point on a share nine times in ten, but another choice of orbitals often changes a share by 10 to 60% of itself, and typically moves a centre by 0.1 eV, or by 0.3 for an early metal's d and 0.7 for a metal's p."}, "notes": ["Our DFT code projects the states on free atoms' orbitals, made orthogonal by Löwdin's method, and our own script averages over energy, so counts and shares are approximate.", "A shell's centre is the mean energy of the middle 80% of its filled states, over all its element's atoms, and its marks are the means around their 10% and 90% points. Its count includes its share of the bonds, so a formally empty shell has one too.", "In our tests against measurement (in arXiv:1505.05245 and arXiv:2007.11150), r²SCAN put the d states of Zn and Cd 1.6 to 3.2 eV too high.", "Energies are from the Fermi level, and states are counted down to −17 eV. A shell may have gaps between its marks, so its centre is a mean and needn't be a level. Weight in a distant band can pull a mark far out, and the centre too.", "Densities of states are of both spins, and are converged to about 5%, except beside narrow peaks and in dips. Those at the Fermi level are averaged over about 0.1 eV, so beside a steep edge they take in its tail.", "The rest of the states lies in shells that aren't named, such as most elements' outer s, or in no orbital, as between the atoms. Most metals' empty p shells aren't projected on, so their neighbours' counts and shares take in part of that weight.", "The d shell of Y is wide enough to take in part of the neighbours' states, so its weight in the filled states and at the Fermi level can be too high.", "These states are calculated without spin–orbit coupling, which would split Bi 6p."], "structure": {"cell": {"a": 4.481, "c": 9.77}, "sites": [["Y", "2g", 0, 0.5, 0.2434], ["Zn", "1a", 0, 0, 0], ["Bi", "1c", 0.5, 0.5, 0.5], ["Bi", "1d", 0, 0, 0.5], ["Bi", "2g", 0, 0.5, 0.8396]], "relaxed_in": "r²SCAN+rVV10", "starting_structure": "a guess, made by putting other elements into another crystal's structure, and relaxing or resizing it with learned potentials"}, "values": {"filled_shells": {"Y 4d": {"electrons_per_atom": 2.1, "centre_eV": null, "lower_mark_eV": null, "upper_mark_eV": -0.7}, "Zn 3d": {"electrons_per_atom": 10.0, "centre_eV": -7.93, "lower_mark_eV": -8.0, "upper_mark_eV": -7.8}, "Bi 6s": {"electrons_per_atom": 1.7, "centre_eV": -11.1, "lower_mark_eV": -12.4, "upper_mark_eV": -6.9}, "Bi 6p": {"electrons_per_atom": 3.6, "centre_eV": -2.74, "lower_mark_eV": -5.7, "upper_mark_eV": -0.8}}, "states_at_the_fermi_level_per_eV_per_atom": 0.26, "mean_states_per_eV_per_atom_in_ranges_from_the_fermi_level": {"−1.5 to 0 eV": 0.49, "−0.3 to 0 eV": 0.24, "0 to 0.3 eV": 0.29, "0 to 1.5 eV": 0.38}, "shares_at_the_fermi_level_percent": {"Bi 6p": 65, "Y 4d": 24, "Bi 6s": 5, "the rest": 6}, "states_at_the_fermi_level_per_eV_per_atom_of_its_element": {"Y 4d": 0.22, "Zn 3d": 0.006, "Bi 6s": 0.022, "Bi 6p": 0.29}}, "ground_state": {"method": "r²SCAN+rVV10", "program": "our DFT code", "energy_above_hull_meV_per_atom": 69, "magnetic_order": "none"}, "notes_on_the_results": {"notes": ["Part of Y 4d lies far down, among the s bands, which pull its lower mark down to −8.7 eV, and can pull its centre too, which comes out at −2.48 eV, so neither is given as a value.", "Within 1.5 eV of the Fermi level the density of states, per eV and atom and averaged over about 0.1 eV, is highest (0.94) at the upper end of that range. Within 1.5 eV of the Fermi level it is lowest (0.16) at +0.80 eV."]}, "run_times": {"this_property": ["Our DFT code, r²SCAN+rVV10 single point with density of states (7 atoms, 256 k-points, 1,575-point k-mesh for the density of states): 25 s on 16 vCPUs (AMD EPYC)."]}}